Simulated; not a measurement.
{"formula": "Fe(IO3)3", "space_group": "P6_3", "property": "magnetic ground state among collinear orders", "method": {"name": "r²SCAN", "program": "dft", "known_error": "On insulators without a U in our tests, it told rightly whether a magnet has a net moment or is an antiferromagnet in 124 of 135, missed measured ordered moments by 0.4 μB on average, and gave an order to 9 of 22 that really have none. Its competing phases and elements may have used one too. Put on one zero, their energies agreed within 0.13 meV per atom in nine of ten, but about one magnetic run in fifty ended in another state."}, "notes": ["The moments are spins alone, and a site's is that within a sphere whose radius is about 0.4 of its atom's shortest bond.", "A label such as O2 counts that element's sites, in the structure's order.", "The values with spin–orbit coupling rest on a further run, with no atom moved and the spins started along c. All the others leave it out."], "caution": "Some of these results are doubtful; see the notes after them.", "values": {"magnetic_order": "antiferromagnetic", "kind_of_order_is_decided_in_this_method": true, "net_moment_μB_per_formula_unit": 0.0, "site_moments_μB": {"Fe": [3.93, -3.93], "O2": [0.07, -0.07], "O3": [0.09, -0.09]}, "with_spin_orbit": {"sizes_of_spin_moments_μB": {"Fe": 3.92}}, "without_it_on_the_same_k_points": {"sizes_of_spin_moments_μB": {"Fe": 3.93}}, "list_of_orders": [{"order": "the ground state's order (spins opposed in none of the Fe–Fe pairs at 5.25 Å and all at 5.96 Å)", "energy_meV_per_magnetic_atom": -11.0}, {"order": "spins opposed in none of the Fe–Fe pairs at 5.25 Å and 2/3 at 5.96 Å", "energy_meV_per_magnetic_atom": -8.1}, {"order": "spins opposed in all of the Fe–Fe pairs at 5.25 Å and half at 5.96 Å", "energy_meV_per_magnetic_atom": -7.2}, {"order": "spins opposed in none of the Fe–Fe pairs at 5.25 Å and 1/3 at 5.96 Å", "energy_meV_per_magnetic_atom": -4.5}, {"order": "parallel spins", "energy_meV_per_magnetic_atom": 0}]}, "structure": {"cell": {"a": 9.277, "c": 5.251}, "sites": [["Fe", "2b", "1/3", "2/3", 0], ["I", "6c", 0.0216, 0.3363, 0.3621], ["O", "6c", 0.0503, 0.2229, 0.1112], ["O", "6c", 0.1273, 0.5466, 0.2169], ["O", "6c", 0.1885, 0.7115, 0.7705]], "relaxed_in": "r²SCAN", "starting_structure": "a calculated one from the Materials Project"}, "ground_state": {"method": "r²SCAN", "program": "dft", "energy_above_hull_meV_per_atom": 0}, "notes_on_the_results": {"notes": ["By their coarse meshes of k-points, the list's energies can be several meV off.", "Spins are parallel out to 5.25 Å, and opposed in all of the Fe–Fe pairs at 5.96 Å. The spins form alternating (100) layers, 2.7 to 5.4 Å apart.", "This is the lowest state found from six collinear starts. The list's distances and energies, per Fe, are from rougher runs with fewer k-points, on the structure relaxed from parallel spins. With the full k-points, and relaxed only where that promised a gain, this state lies 10.9 meV per Fe below parallel spins. Relaxing this order promised next to no gain, so its structure is the one to which the parallel start relaxed. The list leaves out the state without moments, which lies at +2052.", "Without a U, the gap in r²SCAN of a compound with moments on an open d shell can be several times too narrow."]}}